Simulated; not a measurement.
{"step": "NH3* → NH2* + H*", "covered_by": "(Cp)*, 3 in the cell, or 1.9 a nm²", "abbreviations": {"Cp": "cyclopentadienyl, C5H5"}, "face": "Ru(0001)", "about": "Part of a network of reactions for the thermal atomic layer deposition of Ru on itself. The slab was cut from the crystal at rev-vdW-DF2's lattice (a = 2.711, c = 4.276 Å), and is 6.4 Å thick, with its lowest 50% of atoms held. In rev-vdW-DF2's tests of this slab with Cl, CO and an adatom, a finer k-mesh than the energies' moved an energy of adsorption by up to 0.01 eV (0.5%), a wider cell (where the site was the same) by 0.01 eV (0.6%), and more held layers by 0.07 eV (3.3%), where the percentages are of those energies' mean size.", "method": "Plane-wave PAW DFT in our DFT code. rev-vdW-DF2 made the structures and vibrations, from starts that learned potentials proposed, and r²SCAN+rVV10, optB88-vdW and RPBE are single points on those structures. optB88-vdW is close kin to rev-vdW-DF2, so their agreement shows little. RPBE has no dispersion, so it binds large fragments too weakly, to the slab and to each other. A star marks what is adsorbed. Energies are electronic, with no zero-point energy unless they say so. PET-MAD ran with D3 dispersion. The slab is Ru100, with its lowest 50 atoms held, in a cell of 1.59 nm² by 22.5 Å, with a dipole correction. Its k-mesh is 2×2 shifted for structures and 3×3 shifted for energies, which are extrapolated from a Gaussian smearing of 0.2 eV. Each energy had a search for lower electronic states. rev-vdW-DF2's also tested for a magnet, and the other methods have spin only where it found one. In a bond or a structure the slab's atoms are marked (s) and the layer's (l), and z is from the slab's highest atom under the layer alone. Atoms count as bonded within 1.22 times the sum of their covalent radii plus 0.1 Å, and hollows of different stacking aren't told apart. Wavenumbers are with the slab held still, so by the reduced mass the stretch of a bond to one of its atoms is too low, by up to about half where that atom is much the lighter. The layer is held still too, so the stretch of a heavy atom's bond to one of its light atoms can be several times too low. The layer's copies are spectators, and whatever the equation names is added to them. Every structure has that same count, which stay whole on the slab but are arranged anew, and its energy is taken against the layer alone, as its own search arranged it, which needn't be the lowest way. What is added can squeeze the spectators into the rest of a small cell, which can cost more than on a wide face at this coverage. Only a metal atom that is added, bare or in a complex, may bond to spectators, and not if one of its ligands is their like. Any other bond to one counts as another species, and so as another step. Whether such a layer would form, or last at a process's temperature, isn't tested here. Each reactant and product is at its lowest found, in a cell of its own with the whole layer.", "the_layer_alone_in_rev-vdW-DF2": {"copies_by_their_bonds": {"C to 1 Ru (×5)": 3}}, "search": "The learned potential PET-MAD began 18 scans and 40 guesses with the bonds half made, tried tops in 112 further arrangements of the spectators, and refined the lowest. DFT tried 3 of its lowest paths, and a lower one may exist. Moves between sites, of the spectators too, are taken to be faster than the step.", "known_errors": ["Against 15 barriers of small molecules on Ru, Rh, Ir and NiAl, derived from measurements (three are those of functionals that match molecular beams, one of them RPBE), the mean absolute error was 0.41 eV (46% of the mean size) in rev-vdW-DF2, 0.50 (55%) in r²SCAN+rVV10, 0.35 (39%) in optB88-vdW and 0.16 (18%) in RPBE. On average rev-vdW-DF2 put the 7 from the gas 0.56 eV (77%) too low, the 5 splittings on the surface 0.29 eV (31%) too low and the 3 recombinations 0.28 eV (22%) too high. In rev-vdW-DF2, 29 differences between them of over 0.2 eV (0.87 on average) were 58% off, and 86% had the right sign. So rev-vdW-DF2 missed our pass mark (0.2 eV and 25%, with differences under 50% off and 85% right in sign). RPBE met it. Trends between faces are barely tested. No measured case had a halogen, a precursor or a large ligand, or was on Mo or a silicide.", "That check is of clean faces. Among spectators only two values were checked, water's binding among O on Ru and CO's barrier to burning among O on Rh (with 0.44 of a layer, against the measured 0.5), and the mean absolute error was 0.18 eV (20% of the mean size) in rev-vdW-DF2, 0.33 (37%) in r²SCAN+rVV10, 0.18 (21%) in optB88-vdW and 0.27 (30%) in RPBE. These are too few for a pass.", "A lower arrangement may exist. A fragment that is no step's reactant has seldom had such a start.", "Of 161 random states and tops on covered faces, a search twice as long from another seed found one lower by over 0.1 eV for 29 (18%), by 1.12 eV at most, and only a higher one for 25. It found one for 1 of the 2 that had none.", "In 14 random cases with no spin in the narrower cells, VASP's r²SCAN+rVV10 gave the saddles' heights over their two ends within 0.008 eV of this program's on average (1.0% of their mean size), and 0.04 eV at worst."], "outcome": "The top is a saddle that was converged on DFT's forces, with a negative curvature along its mode. DFT relaxations from its two sides gave the structures before and after it. Those could stop at 0.05 eV/Å, so either may be a shelf and no true minimum.", "top_above_the_reactants_eV": {"covered": {"rev-vdW-DF2": 1.08, "r²SCAN+rVV10": 1.15, "optB88-vdW": 1.12, "RPBE": 1.15, "range": "0.07 eV, 6% of their mean size (0.07 eV without RPBE)"}, "clean": {"rev-vdW-DF2": 1.21, "r²SCAN+rVV10": 1.24, "optB88-vdW": 1.27, "RPBE": 1.36}}, "top_above_the_free_molecule_eV": {"covered": {"rev-vdW-DF2": 0.26, "r²SCAN+rVV10": 0.21, "optB88-vdW": 0.3, "RPBE": 0.95, "range": "0.74 eV, 172% of their mean size (0.09 eV without RPBE)", "signs": "agree"}, "clean": {"rev-vdW-DF2": 0.03, "r²SCAN+rVV10": -0.06, "optB88-vdW": 0.1, "RPBE": 0.72}}, "top_above_the_products_eV": {"covered": {"rev-vdW-DF2": 1.48, "r²SCAN+rVV10": 1.61, "optB88-vdW": 1.46, "RPBE": 1.35, "range": "0.26 eV, 18% of their mean size (0.15 eV without RPBE)"}, "clean": {"rev-vdW-DF2": 1.39, "r²SCAN+rVV10": 1.48, "optB88-vdW": 1.39, "RPBE": 1.38}}, "reaction_energy_eV": {"covered": {"rev-vdW-DF2": -0.4, "r²SCAN+rVV10": -0.47, "optB88-vdW": -0.34, "RPBE": -0.19, "range": "0.28 eV, 80% of their mean size (0.13 eV without RPBE)", "signs": "agree"}, "clean": {"rev-vdW-DF2": -0.18, "r²SCAN+rVV10": -0.24, "optB88-vdW": -0.12, "RPBE": -0.01}}, "rise_of_the_top_from_the_clean_face_eV": {"rev-vdW-DF2": 0.23, "r²SCAN+rVV10": 0.27, "optB88-vdW": 0.2, "RPBE": 0.23, "range": "0.07 eV, 30% of their mean size (0.07 eV without RPBE)", "signs": "agree"}, "rates": {"about": "By transition-state theory, at kT/h over the highest in free energy of the top and the two sides, with no tunnelling, diffusion or count of equivalent paths. Where two fragments meet, a constant is per site, and is to be multiplied by both coverages. The adsorbate's atoms vibrate harmonically on a rigid slab, with imaginary modes and those under 50 cm⁻¹ raised to that, which understates the entropy of what is loosely bound. They leave out the layer's own vibrations and the entropy of its arrangements.", "°C": [200, 300, 400], "forward": {"rev-vdW-DF2_zero_point_change_to_the_top_eV": -0.26, "rev-vdW-DF2_prefactor_over_the_top_at_300_°C_per_s": "5.9e+12", "log10_rate_constant_per_s": {"rev-vdW-DF2": [3.9, 5.6, 6.7], "r²SCAN+rVV10": [3.3, 5.0, 6.2], "optB88-vdW": [3.5, 5.2, 6.4], "RPBE": [3.2, 4.9, 6.2], "range": [0.7, 0.7, 0.5], "range_without_RPBE": [0.6, 0.6, 0.5]}}, "backward": {"rev-vdW-DF2_zero_point_change_to_the_top_eV": -0.1, "rev-vdW-DF2_prefactor_over_the_top_at_300_°C_per_s": "3.5e+13", "log10_rate_constant_per_s": {"rev-vdW-DF2": [-1.2, 1.4, 3.3], "r²SCAN+rVV10": [-2.7, 0.2, 2.3], "optB88-vdW": [-1.0, 1.6, 3.5], "RPBE": [0.1, 2.6, 4.3], "range": [2.8, 2.4, 2.0], "range_without_RPBE": [1.7, 1.4, 1.2]}}, "from_the_gas": {"about": "Of an ideal gas that is trapped at every collision, and then either leaves or takes this step, on 15 sites a nm². It assumes a free way to where the path begins, which may be a ready hole in the layer, so the real chance may be orders of magnitude lower.", "collisions_per_site_and_s_at_10_Pa": [20000.0, 18000.0, 16000.0], "log10_chance_per_collision_if_the_way_in_is_free": {"rev-vdW-DF2": [-4.0, -3.7, -3.4], "r²SCAN+rVV10": [-3.5, -3.3, -3.1], "optB88-vdW": [-4.5, -4.1, -3.8], "RPBE": [-11.3, -9.7, -8.6], "range": [7.8, 6.4, 5.5], "range_without_RPBE": [1.0, 0.8, 0.7]}}}, "in_rev-vdW-DF2": {"apart": {"NH3*": "N to 1 Ru", "H*": "H to 3 Ru", "NH2*": "N to 2 Ru"}, "along_the_path": {"before": {"eV_against_the_top_on_the_structures_mesh": -1.08, "parting_N1–H3_Å": 1.03, "bonded": "N to 1 Ru"}, "top": {"eV_against_the_top_on_the_structures_mesh": 0.0, "parting_N1–H3_Å": 1.55, "bonded": "N to 1 Ru; H to 2 Ru"}, "after": {"eV_against_the_top_on_the_structures_mesh": -1.26, "parting_N1–H3_Å": 2.52, "bonded": "N to 2 Ru; H to 3 Ru"}}, "at_the_top": {"bonds_to_the_slab_Å": {"N1–Ru(s)": [2.07], "H3–Ru(s)": [1.91, 1.98]}, "own_bonds_Å": {"N1–H2": 1.02, "N1–H4": 1.02}, "bader_charge_e": -0.29, "bader_charges_e": {"N1": -1.01, "H2": 0.35, "H3": 0.02, "H4": 0.35}, "work_function_eV": {"the_layer_alone": 3.97, "with_it": 3.79}, "wavenumbers_cm-1": "1157i 129 141 396 418 488 611 728 875 1451 3347 3462", "to_the_nearest_spectators_Å": ["H2–H(l) 2.47", "H4–H(l) 2.69", "H3–H(l) 3.77"], "structure_Å": "N1 0.00 0.00 1.96; H2 0.37 0.74 2.56; H3 -1.18 0.70 1.24; H4 -0.36 -0.78 2.52; Ru(s) 0.52 -0.23 -0.03; Ru(s) -2.23 -0.19 -0.08; Ru(s) -0.85 2.13 -0.09; H(l) 2.61 1.72 2.28; H(l) -2.74 -2.02 2.57; H(l) -2.61 3.92 2.56"}}, "notes": ["Some of the clean face's values are from a cell of another width."], "doubts": ["The barrier to getting through the layer from the gas has no estimate here, and may be what limits this step."], "run_times": ["a search for a fragment's layers with the learned potential PET-MAD (180 atoms): 3,117 s on 16 vCPUs (AMD EPYC).", "anneals by molecular dynamics, and relaxations with a learned potential, and not DFT (130 atoms): 112 s on one shared H100.", "relaxations with a learned potential, and not DFT (130 atoms): 1 s on one shared H100.", "rev-vdW-DF2 relaxation of a slab in our DFT code, 4 runs (130 atoms): 353 to 556 s each on 16 vCPUs (AMD EPYC).", "rev-vdW-DF2 single point on a slab in our DFT code, with a search for lower electronic states, 4 runs (130 to 134 atoms): 76 to 1,437 s each on 16 vCPUs (AMD EPYC, Intel Xeon).", "a search for a fragment's poses with the learned potential PET-MAD (104 atoms): 155 s on 16 vCPUs (Intel Xeon).", "a search for a step's saddles with the learned potential PET-MAD, 2 runs (104 to 134 atoms): 928 to 2,414 s each on 16 vCPUs (AMD EPYC).", "a search for a fragment's poses among spectators with the learned potential PET-MAD (134 atoms): 489 s on 16 vCPUs (AMD EPYC).", "rev-vdW-DF2 search for a saddle and its ends in our DFT code, with the learned potential PET-MAD choosing the steps (134 atoms): 1,844 s on 16 vCPUs (AMD EPYC).", "r²SCAN+rVV10 single point on a slab in our DFT code, with a search for lower electronic states, 2 runs (130 to 134 atoms): 433 to 452 s each on 16 vCPUs (AMD EPYC).", "optB88-vdW single point on a slab in our DFT code, with a search for lower electronic states, 2 runs (130 to 134 atoms): 132 to 226 s each on 16 vCPUs (AMD EPYC, Intel Xeon).", "RPBE single point on a slab in our DFT code, with a search for lower electronic states, 2 runs (130 to 134 atoms): 107 to 126 s each on 16 vCPUs (AMD EPYC, Intel Xeon).", "rev-vdW-DF2 force constants of an adsorbate by finite differences in our DFT code (134 atoms): 720 s on 16 vCPUs (AMD EPYC)."]}